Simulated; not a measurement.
{"formula": "Mn2TiO4", "space_group": "P4_322", "property": "band gap and magnetic moments under pressure", "method": {"name": "r²SCAN+U (U = 1.7 eV on Mn and 1.4 eV on Ti), from cells of slightly less and more volume with the shape and atoms relaxed, at 0 K", "program": "dft", "known_error": "In our tests of r²SCAN on nine mostly stiff crystals without moments, the gap's dE/d ln V was on average 1.0 eV from the measured one and its dE/dP 7 meV per GPa, though a soft crystal's error per GPa can be many times that, and those tests say nothing of a magnet's slopes."}, "notes": ["The remaining notes are on the crystal's structure and ground state.", "In our tests on oxides of divalent Mn or Ni, the gap in r²SCAN with a U was mostly too narrow, by up to 1.8 eV.", "r²SCAN+U can choose the wrong magnetic order, or give one to a crystal that really has none."], "values": {"gap_slope_with_pressure_meV_per_GPa": -20.0, "gap_slope_with_log_volume_eV": 3.11, "least_direct_gap_slope_with_log_volume_eV": 3.6, "log_moment_slope_with_log_volume": 0.13, "hydrostatic_bulk_modulus_GPa": 156}, "structure": {"cell": {"a": 6.168, "c": 8.59}, "sites": [["Mn", "4a", 0, 0.2528, 0], ["Mn", "4c", 0.2512, 0.2512, 0.625], ["Ti", "4b", 0.5, 0.245, 0], ["O", "8d", 0.0354, 0.2716, 0.2538], ["O", "8d", 0.2702, 0.4845, 0.0209]], "relaxed_in": "r²SCAN+U (U = 1.7 eV on Mn and 1.4 eV on Ti)", "starting_structure": "a calculated one from the Materials Project"}, "ground_state": {"method": "r²SCAN+U", "program": "dft", "energy_above_hull_meV_per_atom": 0, "band_gap_eV": 1.78, "magnetic_order": "ferrimagnetic"}, "notes_on_the_results": {"notes": ["With 2% less and more volume (steps of 0.02 in ln V), and the shape and atoms relaxed, in the same magnetic order, the pressure changes by +3.25 and −2.98 GPa, which is a bulk modulus of 156 GPa. Each 1% of volume changes a by 0.30% and c by 0.40%.", "The r²SCAN+U gap changes by −64 meV when squeezed and by +60 meV when stretched, so dE/d ln V is 3.11 eV and dE/dP is −20.0 meV per GPa.", "The least direct gap changes by −73 meV when squeezed and by +71 meV when stretched, so its dE/d ln V is 3.60 eV and its dE/dP is −23.1 meV per GPa.", "The integral of the spin density's size, which is 1.38 μB per atom, changes by −0.26% when squeezed and by +0.25% when stretched, so d ln m/d ln V is 0.13."]}, "run_times": {"this_property": ["r²SCAN+U relaxation in a fixed cell, 5 runs (28 atoms, 108 k-points, spin-polarised): from 28 s (1 step) to 62 s (4 steps) on 16 vCPUs (AMD EPYC), summing to 3.7 min.", "r²SCAN+U single point with band energies, 3 runs (28 atoms, 108 k-points, bands at 15 k-points, spin-polarised): 25 to 27 s each on 16 vCPUs (AMD EPYC), summing to 77 s.", "Together these used 80 vCPU-minutes."]}}